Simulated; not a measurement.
{"formula": "HfO2", "space_group": "P4_2/nmc", "property": "electronic permittivity and Born charges", "method": {"name": "HSE06 perturbation theory, with the ions held, on the structure from r²SCAN", "program": "dft", "known_error": "In our tests of HSE06 on 19 crystals without moments, the electronic permittivity was typically 2% from the measured one, and at worst 35% too low."}, "notes": ["The indices and the reflectance, at normal incidence, hold well below the gap and above the vibrations, and the polarisability is by Clausius and Mossotti's relation. A single permittivity is a mean over directions, and the single index and the reflectance follow from the mean electronic permittivity. The principal indices are listed lowest first, and the birefringence is their spread.", "Tensors have x along a and y in the plane of a and b, and a Born tensor is that of the atom at its site's listed position, with a row for each direction of the field.", "The structure's stability wasn't tested in HSE06.", "The values leave out spin–orbit coupling.", "The remaining notes are on the crystal's structure and ground state.", "The gap in r²SCAN is typically 20 to 30% too narrow, by our tests."], "values": {"electronic_permittivity": 4.45, "refractive_index": 2.11, "principal_refractive_indices": [2.046, 2.14, 2.14], "birefringence": 0.094, "reflectance_below_the_gap": 0.127, "electronic_polarisability_Å3_per_formula_unit": 4.25, "electronic_permittivity_tensor": [[4.58, 0, 0], [0, 4.58, 0], [0, 0, 4.19]], "born_charges_e": [{"site": "Hf", "mean": 5.21, "tensor": [[5.41, 0, 0], [0, 5.41, 0], [0, 0, 4.81]]}, {"site": "O", "mean": -2.61, "tensor": [[-2.05, 0, 0], [0, -3.36, 0], [0, 0, -2.41]]}]}, "measured": ["Measured on HfO2 (phase not stated): electronic permittivity 4 (refractive index squared).", "Measured on HfO2 (phase not stated): electronic permittivity 4 (from refractive index squared).", "Measured on HfO2 (phase not stated): refractive index 1.95 (infrared).", "Measured on HfO2 (phase not stated): refractive index 2.08 (at 480 nm)."], "structure": {"origin_choice": 2, "cell": {"a": 3.577, "c": 5.202}, "sites": [["Hf", "2a", 0.75, 0.25, 0.75], ["O", "4d", 0.25, 0.25, 0.0539]], "relaxed_in": "r²SCAN", "starting_structure": "a calculated one from the Materials Project"}, "ground_state": {"method": "r²SCAN", "program": "dft", "energy_above_hull_meV_per_atom": 48, "magnetic_order": "none"}, "notes_on_the_results": {"notes": ["The remaining notes are on the crystal's structure and ground state.", "The crystal lies 48 meV per atom above another structure of this formula, a measured one (COD 1528988) in space group P2_1/c."]}, "run_times": {"this_property": ["HSE06 single point (6 atoms, 36 k-points): 9 s on 16 vCPUs (AMD EPYC).", "HSE06 DFPT permittivity and Born charges with their ground state (6 atoms, 36 k-points, 144-point k-mesh for the field's response in a reduced basis, 48-point k-mesh for the exact exchange in that response): 5.6 min on 16 vCPUs (AMD EPYC).", "Together these used 92 vCPU-minutes."]}}